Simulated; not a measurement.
{"title": "SiH₄(g) → SiH₃* + H*, at the two atoms of one dimer (bare As and bare As) on InAs(001)-β2(2×4)", "sort": "dissociative adsorption", "process": "epitaxy on InAs from the vapour, or its doping, pretreatment or contamination", "equation": "SiH₄(g) → SiH₃* + H*", "surface": "InAs(001)-β2(2×4): two As dimers on top and one in a trench. It is clean. The site is the two atoms of one dimer (As and As), which are bare. That dimer is a top one. In the equation, * marks a group on the surface.", "molecules": ["silane"], "series": [{"series": "dissociative adsorption, as the crystal changes (reaction: SiH₄(g) → SiH₃* + H*; face: (001)-β2(2×4); cover of the other sites: none; at the two atoms of one dimer (bare As and bare As))", "what_changes": "the crystal", "here": "InAs"}, {"series": "dissociative adsorption, as the face changes (reaction: SiH₄(g) → SiH₃* + H*; crystal: InAs; cover of the other sites: none)", "what_changes": "the face", "here": "(001)-β2(2×4), at the two atoms of one dimer (bare As and bare As)"}, {"series": "dissociative adsorption, as the reaction changes (crystal: InAs; face: (001)-β2(2×4); cover of the other sites: none; at the two atoms of one dimer (bare As and bare As))", "what_changes": "the reaction", "here": "SiH₄(g) → SiH₃* + H*"}, {"series": "dissociative adsorption, as the site changes (reaction: SiH₄(g) → SiH₃* + H*; crystal: InAs; face: (001)-β2(2×4); cover of the other sites: none)", "what_changes": "the site", "here": "at the two atoms of one dimer (bare As and bare As)"}], "method": {"slab": "The slab has 7 atomic layers, and was built at the bulk's r²SCAN+rVV10 lattice constants. Its lowest two layers are held, as is the underside's ending of H on three dangling bonds in four. The top's reconstruction and cover were chosen, and weren't tested against others. For this record DFT relaxed all but the 56 held atoms of the slab's 124 (In₄₄As₅₆H₂₄), in a periodic cell of 17.20 by 17.20 Å at 90° (2.96 nm²) that is 27.5 Å high.", "dft": "Plane-wave PAW DFT in our DFT code, with a cutoff of 510 eV (around which the plane waves fade out), the single k-point (0.25, 0.25), Gaussian smearing of 0.02 eV and a dipole correction. Each gas is one molecule in a box, at the same cutoff. Structures were converged on r²SCAN+rVV10's own forces, to 0.03 eV/Å unless a doubt says otherwise, by our optimiser, in which a learned potential only chooses the next point. Each energy is then a single point with a search for lower electronic states, magnetic ones included. The values in HSE06-D3(BJ), rev-vdW-DF2 and RPBE are such single points on r²SCAN+rVV10's structures, and not those methods' own minima or saddles. RPBE has no dispersion term, so can put a state that dispersion binds, as it does a large adsorbed molecule, far too high.", "search": "Paths were searched with the potential PET-MAD (PET-MAD-S 1.6, learned from r²SCAN without spin), with D3(BJ) added. From 2 choices of reacting atoms it relaxed 111 poses with the bonds half made, tried to climb from 18 of them to saddles, and drove the bonds from 10 other starts, and found 24 paths, repeats included. 2 of the lowest paths were then tried in DFT. The record gives one that runs downhill from the gas if there is one, and otherwise the lowest, preferring those without side reactions. Each saddle has a negative curvature in DFT, and was followed down on both sides. A lower path, or another reaction altogether, may exist. Any barrier between the gas and the path's start wasn't searched for in DFT.", "zero_point_terms": "They are harmonic, from the vibrations of 11 atoms at and around the reacting bonds, with all the others held. Each is for r²SCAN+rVV10's own states, and needn't suit a method whose value is between others.", "warnings": "The optimiser's points go through the program's interface for dynamics, which can warn of a trajectory's energy whenever the search jumps to an unrelated structure. A real change of electronic state at a given structure shows against its single point, and is then listed as a doubt."}, "known_errors": ["This sort of step missed our check against measurements. Against 3 measured activation energies of hydrides' and HCl's sticking on Si(001) and Ge(001), with zero-point terms added and the lowest of our mechanisms for each, r²SCAN+rVV10 was off by 0.33 eV on average (98% of their mean size), and too low in each. On the same structures the error was 0.26 eV (77%) in HSE06-D3(BJ), 0.21 eV (62%) in rev-vdW-DF2, 0.19 eV (57%) in RPBE. An apparent activation energy of sticking is only a rough measure of the saddle's energy from the gas.", "In 94 random steps of this kind, a second search with two to four times the tries found a path more than 0.1 eV lower, or one with no barrier, in 6, where barriers averaged 1.0 eV. Six slower ones hadn't ended, and neither search can find a mechanism that wasn't among its routes.", "On our structures, mostly of non-metals, VASP's single points repeated 133 of r²SCAN+rVV10's barriers to 0.008 eV on average (1% of their mean size), and 159 reaction energies to 0.012 eV (1%). A finer k-mesh moved such values by under 0.01 eV on average (under 1%), and by 0.17 eV at most.", "Energies are electronic ones, extrapolated to no smearing, with no zero-point, thermal or entropy terms and no spin–orbit coupling. They hold for this slab and coverage, and the slab's size wasn't varied for this case."], "reacting_bonds": {"site_and_mechanism": "SiH₃ goes to a surface As atom and H to the other", "bonds_to_form": ["Si125–As6", "H126–As4"], "bonds_to_break": ["Si125–H126"], "bonds_free_to_break_or_stay": ["As4–As6"]}, "outcome": "One saddle was found on the path.", "values": [{"quantity": "barrier", "definition": "The energy of the saddle less that of the adsorbed complex. The path itself starts 0.18 eV above the latter, and no barrier between those two was calculated.", "eV": {"r²SCAN+rVV10": 1.79, "HSE06-D3(BJ)": 1.8, "rev-vdW-DF2": 1.62, "RPBE": 1.57}, "agreement": "The slab's 3 methods with dispersion span 0.18 eV, or 10% of r²SCAN+rVV10's value.", "zero_point_term_to_add_eV": {"r²SCAN+rVV10": -0.08}}, {"quantity": "saddle's energy from the gas", "definition": "The energy of the saddle less that of the reactants apart. It's negative where the saddle lies below the gas's level.", "eV": {"r²SCAN+rVV10": 1.46, "HSE06-D3(BJ)": 1.37, "rev-vdW-DF2": 1.36, "RPBE": 1.7}, "agreement": "The slab's 3 methods with dispersion agree on the sign, and span 0.10 eV, or 7% of r²SCAN+rVV10's value. RPBE, without dispersion, has the same sign as r²SCAN+rVV10.", "zero_point_term_to_add_eV": {"r²SCAN+rVV10": -0.05}}, {"quantity": "reverse barrier", "definition": "The energy of the saddle less that of the path's end.", "eV": {"r²SCAN+rVV10": 1.25, "HSE06-D3(BJ)": 1.34, "rev-vdW-DF2": 1.24, "RPBE": 1.24}, "agreement": "The slab's 3 methods with dispersion span 0.10 eV, or 8% of r²SCAN+rVV10's value.", "zero_point_term_to_add_eV": {"r²SCAN+rVV10": -0.08}}, {"quantity": "largest rise", "definition": "Each method's own largest rise from one state to a later one, between the reactants and the products, among the states that it calculated. In r²SCAN+rVV10 it's from the adsorbed complex to the saddle.", "eV": {"r²SCAN+rVV10": 1.79, "HSE06-D3(BJ)": 1.8, "rev-vdW-DF2": 1.62, "RPBE": 1.7}, "agreement": "The slab's 3 methods with dispersion span 0.18 eV, or 10% of r²SCAN+rVV10's value.", "zero_point_term_to_add_eV": {"r²SCAN+rVV10": -0.08}}, {"quantity": "adsorption energy", "definition": "The energy of the adsorbed complex less that of the reactants apart. It's negative where the gas binds, before it reacts. Only places near the reacting sites were searched.", "eV": {"r²SCAN+rVV10": -0.33, "HSE06-D3(BJ)": -0.43, "rev-vdW-DF2": -0.26, "RPBE": 0.14}, "agreement": "The slab's 3 methods with dispersion agree on the sign, and span 0.17 eV, or 52% of r²SCAN+rVV10's value. RPBE, without dispersion, has the opposite sign to r²SCAN+rVV10.", "zero_point_term_to_add_eV": {"r²SCAN+rVV10": 0.03}}, {"quantity": "reaction energy", "definition": "The energy of the path's end less that of the reactants apart. It's negative where the step releases energy. The product is the minimum in which this path ends, and may not be the lowest.", "eV": {"r²SCAN+rVV10": 0.2, "HSE06-D3(BJ)": 0.03, "rev-vdW-DF2": 0.12, "RPBE": 0.47}, "agreement": "The slab's 3 methods with dispersion agree on the sign, and span 0.17 eV, or 85% of r²SCAN+rVV10's value. RPBE, without dispersion, has the same sign as r²SCAN+rVV10.", "zero_point_term_to_add_eV": {"r²SCAN+rVV10": 0.03}}, {"quantity": "reaction energy to the lowest product found", "definition": "The same equation's energy, to the lowest product of this equation alone that DFT met in its search for paths, relaxed again. This case's series take this value. In it As4 is bonded to Si125, In14 and In13; As6 is bonded to H126, In17 and In16; Si125 is bonded to H128, H129, H127 and As4; H126 is bonded to As6.", "eV": {"r²SCAN+rVV10": -0.65, "HSE06-D3(BJ)": -0.84, "rev-vdW-DF2": -0.43, "RPBE": 0.07}, "agreement": "The slab's 3 methods with dispersion agree on the sign, and span 0.41 eV, or 63% of r²SCAN+rVV10's value. RPBE, without dispersion, has the opposite sign to r²SCAN+rVV10."}], "rate_constants": {"about": "log₁₀ of rates in s⁻¹ over one saddle at one site, by harmonic transition-state theory. Each takes its method's energies, and r²SCAN+rVV10's quantum vibrations of the atoms that the zero-point terms cover, with those under 50 cm⁻¹ raised to that. The spread is that of the methods with dispersion. It isn't the whole error, since tunnelling, other paths, anharmonic motion and the other atoms' entropy are left out. None is given where a barrier is too low for the theory, or from a molecule that the method binds by under 3kT. They haven't been checked against measurements, and aren't rates of growth or etching.", "tables": [{"of": "From the gas over the saddle. It's for a free site and an ideal gas at 1 Torr, and holds while adsorbed molecules mostly desorb again. None is given where they would mostly fill the site.", "rates": [{"celsius": 400, "log10_per_second": {"r²SCAN+rVV10": -7.5, "HSE06-D3(BJ)": -6.8, "rev-vdW-DF2": -6.7, "RPBE": -9.3}, "spread_in_decades": 0.8}, {"celsius": 550, "log10_per_second": {"r²SCAN+rVV10": -5.4, "HSE06-D3(BJ)": -4.9, "rev-vdW-DF2": -4.8, "RPBE": -6.9}, "spread_in_decades": 0.6}, {"celsius": 700, "log10_per_second": {"r²SCAN+rVV10": -3.9, "HSE06-D3(BJ)": -3.5, "rev-vdW-DF2": -3.4, "RPBE": -5.2}, "spread_in_decades": 0.5}]}, {"of": "From the adsorbed complex over the saddle. The molecule can desorb instead, so this doesn't rank gases by how readily they react.", "rates": [{"celsius": 400, "log10_per_second": {"r²SCAN+rVV10": -0.7, "HSE06-D3(BJ)": -0.9, "rev-vdW-DF2": 0.5, "RPBE": null}, "spread_in_decades": 1.4}, {"celsius": 550, "log10_per_second": {"r²SCAN+rVV10": 1.6, "HSE06-D3(BJ)": 1.5, "rev-vdW-DF2": 2.6, "RPBE": null}, "spread_in_decades": 1.1}, {"celsius": 700, "log10_per_second": {"r²SCAN+rVV10": 3.2, "HSE06-D3(BJ)": 3.2, "rev-vdW-DF2": null, "RPBE": null}}]}, {"of": "Backwards from the path's end over the saddle.", "rates": [{"celsius": 400, "log10_per_second": {"r²SCAN+rVV10": 3.4, "HSE06-D3(BJ)": 2.8, "rev-vdW-DF2": 3.5, "RPBE": 3.5}, "spread_in_decades": 0.7}, {"celsius": 550, "log10_per_second": {"r²SCAN+rVV10": 5.0, "HSE06-D3(BJ)": 4.5, "rev-vdW-DF2": 5.1, "RPBE": 5.1}, "spread_in_decades": 0.6}, {"celsius": 700, "log10_per_second": {"r²SCAN+rVV10": 6.2, "HSE06-D3(BJ)": 5.7, "rev-vdW-DF2": 6.2, "RPBE": 6.3}, "spread_in_decades": 0.5}]}]}, "states": {"about": "All of these are r²SCAN+rVV10's, unless a key names another method. An atom's number is its place in the cell, and a bonded neighbour is any atom within about 1.3 times the sum of the covalent radii, which at a saddle can be a mere contact. Energies count from the surface before the step, with any arriving gas far away. An imaginary wavenumber is from DFT's curvature along a direction that the optimiser's model gave, so its size is a lower limit. Stiff vibrations are the harmonic ones above 1300 cm⁻¹, of the atoms around the reacting bonds alone. Bader's charges are left out where their basins were doubtful, and on a slab with covalent bonds between like atoms, where their signs can mislead. Löwdin's are on another scale, and are too positive by the electrons that their orbitals miss, as their mean shows. A slab's gap and edges are those of the whole thin slab at its k-points, surface states and underside included, so they aren't the material's own. Those points omit Γ, so they can overstate even the slab's gap, and serve only to compare states. Where a molecule has no bound empty level, its LUMO is a state of its box. The dipole is the whole cell's, and is positive where its positive end is on top.", "in_order": [{"state": "the surface before the step", "is": "a minimum", "lengths_Å": {"As4–As6": 2.48}, "bonded_neighbours_Å": {"As4": "As6 2.48, In14 2.59, In13 2.71", "As6": "As4 2.48, In17 2.59, In16 2.72"}, "loewdin_charges_e": {"As4": -0.12, "As6": -0.12, "mean of all atoms": 0.03}, "gap_eV": {"r²SCAN+rVV10": 1.1, "HSE06-D3(BJ)": 1.47}, "band_edges_from_the_vacuum_eV": {"r²SCAN+rVV10": {"highest_filled": -5.26, "lowest_empty": -4.15}, "HSE06-D3(BJ)": {"highest_filled": -5.45, "lowest_empty": -3.98}}, "dipole_e_Å": -0.65}, {"state": "the arriving gas", "is": "a molecule of SiH₄", "lengths_Å": {"Si125–H126": 1.48}, "stiff_vibrations_per_cm": [2237, 2242, 2243, 2244], "bonded_neighbours_Å": {"Si125": "H128 1.48, H127 1.48, H126 1.48, H129 1.48", "H126": "Si125 1.48"}, "loewdin_charges_e": {"Si125": 0.56, "H126": -0.08, "mean of all atoms": 0.05}, "homo_lumo_gap_eV": {"r²SCAN+rVV10": 8.81, "HSE06-D3(BJ)": 9.0}}, {"state": "the adsorbed complex", "is": "a minimum off the path, the lowest that was found with the gas whole, which may lie at another site", "energy_eV": -0.33, "lengths_Å": {"Si125–H126": 1.5, "H126–In17": 2.51, "Si125–In17": 3.6}, "stiff_vibrations_per_cm": [2117, 2221, 2246, 2256], "bonded_neighbours_Å": {"In17": "As6 2.59, As31 2.61, As35 2.65", "Si125": "H128 1.48, H129 1.48, H127 1.48, H126 1.50", "H126": "Si125 1.50"}, "loewdin_charges_e": {"In17": 0.35, "Si125": 0.58, "H126": -0.1, "mean of all atoms": 0.03}, "gap_eV": {"r²SCAN+rVV10": 1.11, "HSE06-D3(BJ)": 1.48}, "dipole_e_Å": -0.55}, {"state": "the path's start", "is": "a minimum", "energy_eV": -0.15, "lengths_Å": {"Si125–As6": 3.83, "H126–As4": 3.27, "Si125–H126": 1.48, "As4–As6": 2.48}}, {"state": "the saddle", "is": "a saddle", "energy_eV": 1.46, "lengths_Å": {"Si125–As6": 2.47, "H126–As4": 1.82, "Si125–H126": 1.83, "As4–As6": 2.48}, "angles_deg": {"H126–Si125–As6": 67, "As4–As6–Si125": 85, "Si125–H126–As4": 134, "As6–As4–H126": 67}, "imaginary_wavenumber_per_cm": 418, "stiff_vibrations_per_cm": [2089, 2167, 2208], "bonded_neighbours_Å": {"As4": "H126 1.82, As6 2.48, In13 2.73, In14 2.76", "As6": "Si125 2.47, As4 2.48, In17 2.62, In16 2.71", "Si125": "H127 1.48, H129 1.49, H128 1.50, H126 1.83, As6 2.47", "H126": "As4 1.82, Si125 1.83"}, "loewdin_charges_e": {"As4": 0.01, "As6": -0.08, "Si125": 0.51, "H126": -0.1, "mean of all atoms": 0.03}, "gap_eV": {"r²SCAN+rVV10": 0.95, "HSE06-D3(BJ)": 1.24}, "dipole_e_Å": -0.56}, {"state": "the path's end", "is": "a minimum", "energy_eV": 0.2, "lengths_Å": {"Si125–As6": 2.34, "H126–As4": 1.52, "Si125–H126": 3.32, "As4–As6": 2.46}, "stiff_vibrations_per_cm": [2146, 2219, 2236, 2239], "bonded_neighbours_Å": {"As4": "H126 1.52, As6 2.46, In13 2.73, In14 3.03", "As6": "Si125 2.34, As4 2.46, In17 2.67, In16 2.74", "Si125": "H129 1.48, H127 1.48, H128 1.48, As6 2.34", "H126": "As4 1.52"}, "loewdin_charges_e": {"As4": 0.02, "As6": -0.08, "Si125": 0.53, "H126": 0.03, "mean of all atoms": 0.03}, "gap_eV": {"r²SCAN+rVV10": 1.08, "HSE06-D3(BJ)": 1.41}, "dipole_e_Å": -0.12}]}, "structures": {"about": "Positions in Å of the reacting groups and the atoms that hold them, with the vacuum along +z. The slab is periodic in its plane, so two bonded atoms may be printed a cell apart. The minima and saddles are r²SCAN+rVV10's.", "the path's start": "As4 8.65 7.35 16.25; As6 8.66 9.83 16.25; In13 6.55 6.69 14.66; In14 10.20 6.61 14.31; In16 6.55 10.51 14.68; In17 10.20 10.58 14.31; Si125 6.57 9.65 19.45; H126 6.54 8.62 18.39; H127 7.80 9.47 20.27; H128 6.58 11.00 18.84; H129 5.37 9.50 20.31", "the saddle": "As4 8.39 7.43 16.52; As6 8.54 9.87 16.04; In13 6.46 6.70 14.72; In14 9.98 6.53 14.46; In16 6.36 10.55 14.56; In17 10.29 10.64 14.25; Si125 7.88 10.16 18.40; H126 7.58 8.47 17.78; H127 8.88 9.60 19.34; H128 8.15 11.64 18.38; H129 6.48 10.09 18.89", "the path's end": "As4 8.77 7.43 15.85; As6 8.58 9.88 15.78; In13 6.46 6.71 14.60; In14 11.59 6.53 15.15; In16 6.28 10.60 14.49; In17 10.51 10.59 14.08; Si125 8.83 10.55 18.01; H126 8.34 7.34 17.30; H127 10.08 9.99 18.57; H128 8.88 12.03 18.01; H129 7.66 10.06 18.77"}, "run_times": ["relaxations with the learned potential PET-MAD and D3(BJ) (124 atoms): 26 s on 8 vCPUs (AMD EPYC).", "search for the step's paths with the learned potential PET-MAD and D3(BJ) (129 atoms): 1,073 s on 16 vCPUs (Intel Xeon).", "r²SCAN+rVV10 relaxation in our DFT code, with the learned potential PET-MAD choosing the steps, 7 runs (124 to 129 atoms): 107 to 256 s each on 16 vCPUs (AMD EPYC, Intel Xeon).", "r²SCAN+rVV10 single point in our DFT code, with a search for lower electronic states, 10 runs (124 to 129 atoms): 218 to 829 s each on 16 vCPUs (AMD EPYC, Intel Xeon).", "r²SCAN+rVV10 relaxation of a molecule in our DFT code, with the learned potential PET-MAD choosing the steps (5 atoms): 19 s on 8 vCPUs (AMD EPYC).", "r²SCAN+rVV10 single point of a molecule in our DFT code, with a search for lower electronic states (5 atoms): 20 s on 8 vCPUs (AMD EPYC).", "r²SCAN+rVV10 search for saddles and their ends in our DFT code, with the learned potential PET-MAD choosing the steps (129 atoms): 5,488 s on 16 vCPUs (AMD EPYC).", "search for the lowest product with the learned potential PET-MAD and D3(BJ) (129 atoms): 244 s on 16 vCPUs (AMD EPYC).", "rev-vdW-DF2 single point in our DFT code, with a search for lower electronic states, 2 runs (124 to 129 atoms): 139 to 177 s each on 16 vCPUs (AMD EPYC).", "RPBE single point in our DFT code, with a search for lower electronic states, 2 runs (124 to 129 atoms): 146 to 289 s each on 16 vCPUs (AMD EPYC, Intel Xeon).", "HSE06-D3(BJ) single point in our DFT code, with a search for lower electronic states (129 atoms): 44 s on one H100.", "rev-vdW-DF2 single point of a molecule in our DFT code, with a search for lower electronic states (5 atoms): 10 s on 8 vCPUs (AMD EPYC).", "RPBE single point of a molecule in our DFT code, with a search for lower electronic states (5 atoms): 6 s on 8 vCPUs (AMD EPYC).", "HSE06-D3(BJ) single point of a molecule in our DFT code, with a search for lower electronic states (5 atoms): 15 s on 8 vCPUs (AMD EPYC).", "HSE06-D3(BJ) single point in our DFT code, with a search for lower electronic states (124 atoms): 46 s on one H200.", "rev-vdW-DF2 single points on 3 structures in our DFT code, with a search for lower electronic states (129 atoms): 834 s on 16 vCPUs (Intel Xeon).", "RPBE single points on 3 structures in our DFT code, with a search for lower electronic states (129 atoms): 889 s on 16 vCPUs (Intel Xeon).", "HSE06-D3(BJ) single points on 3 structures in our DFT code, with a search for lower electronic states (129 atoms): 140 s on one H100.", "r²SCAN+rVV10 force constants by finite differences in our DFT code, 4 runs (124 to 129 atoms): 924 to 4,301 s each on 16 vCPUs (AMD EPYC, Intel Xeon).", "r²SCAN+rVV10 force constants by finite differences in our DFT code (5 atoms): 48 s on 8 vCPUs (AMD EPYC)."]}